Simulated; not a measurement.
{"formula": "Ca2Ag3AsO6", "space_group": "C2/m", "property": "Seebeck coefficient against doping and temperature", "of": {"carriers": "holes"}, "method": {"name": "Boltzmann equation at a constant relaxation time, on r²SCAN's bands with spin–orbit coupling", "program": "The DFT code and BoltzTraP2 26.3.1", "known_error": "In our only tests with gaps over 1 eV in r²SCAN, on three oxides and TiCoSb, whose gaps reach 2.2 eV, it fell short of all 14 measured coefficients, typically by a third."}, "notes": ["BoltzTraP2 interpolated the bands from 413 k-points that symmetry leaves distinct, and misses further points near the edges by about 1 meV.", "Each mass is that of one parabolic band with as many holes and the same conductivity or Seebeck coefficient.", "The values without an axis are for grains of all orientations side by side. In so low a symmetry the axes are the conductivity's principal ones, which are found anew at each doping and temperature.", "While one sign of carrier conducts, the coefficient depends on how the relaxation time changes with energy, and not on its length. The second set of values has scattering in proportion to the density of states, which in doped crystals missed measurements by more, nearly always falling short, and sometimes had the wrong sign.", "Doping only moves the Fermi level in the static crystal's bands, which is crude at 10²¹ per cm³. Phonon drag and polarons are left out, and whether the crystal can be so doped or so heated isn't calculated.", "The remaining notes are on the crystal's structure and ground state.", "r²SCAN puts Cu's and Ag's filled d levels too high, so such a compound's gap is typically 0.8 to 1.5 eV too narrow, and can close."], "caution": "Some of these results are doubtful; see the notes after them.", "structure": {"cell": {"a": 5.698, "b": 9.957, "c": 6.441, "beta": 108.19}, "sites": [["Ag", "2a", 0, 0, 0], ["Ag", "4g", 0, 0.3586, 0], ["Ca", "4h", 0, 0.1669, 0.5], ["As", "2d", 0, 0.5, 0.5], ["O", "4i", 0.1678, 0, 0.3358], ["O", "8j", 0.078, 0.3629, 0.336]], "relaxed_in": "r²SCAN", "starting_structure": "a calculated one from the Alexandria database"}, "values": {"net_doping_per_cm3": [1e+18, 1e+19, 1e+20, 1e+21], "seebeck_coefficient_microvolt_per_K": {"300 K": [599, 401, 213, 92], "600 K": [716, 519, 325, 158], "900 K": [775, 582, 385, 200]}, "seebeck_coefficient_with_scattering_by_density_of_states_microvolt_per_K": {"300 K": [538, 341, 155, 22], "600 K": [630, 432, 238, 81], "900 K": [646, 499, 304, 134]}, "seebeck_coefficient_by_axis_microvolt_per_K": {"best conducting": {"300 K": [592, 395, 206, 74], "600 K": [694, 496, 301, 133], "900 K": [748, 555, 358, 178]}, "second": {"300 K": [603, 406, 217, 91], "600 K": [718, 520, 325, 157], "900 K": [776, 582, 385, 200]}, "third": {"300 K": [620, 423, 242, 144], "600 K": [786, 588, 394, 212], "900 K": [830, 638, 439, 238]}}, "conductivity_over_relaxation_time_1e18_per_ohm_m_s": {"300 K": [0.017, 0.17, 1.7, 15], "600 K": [0.015, 0.15, 1.5, 14], "900 K": [0.014, 0.14, 1.4, 13]}, "conductivity_over_relaxation_time_by_axis_1e18_per_ohm_m_s": {"best conducting": {"300 K": [0.03, 0.3, 2.9, 23], "600 K": [0.025, 0.24, 2.4, 20], "900 K": [0.02, 0.2, 1.9, 17]}, "second": {"300 K": [0.015, 0.15, 1.5, 14], "600 K": [0.014, 0.14, 1.4, 13], "900 K": [0.013, 0.13, 1.3, 12]}, "third": {"300 K": [0.0056, 0.056, 0.57, 8.2], "600 K": [0.0077, 0.077, 0.79, 9.7], "900 K": [0.0095, 0.094, 0.95, 10]}}, "undoped_seebeck_coefficient_microvolt_per_K": {"900 K": -468}, "undoped_seebeck_coefficient_with_scattering_by_density_of_states_microvolt_per_K": {"900 K": -780}, "undoped_seebeck_coefficient_by_axis_microvolt_per_K": {"best conducting": {"900 K": -563}, "second": {"900 K": -369}, "third": {"900 K": -338}}, "undoped_conductivity_over_relaxation_time_1e18_per_ohm_m_s": {"900 K": 0.0017}, "undoped_conductivity_over_relaxation_time_by_axis_1e18_per_ohm_m_s": {"best conducting": {"900 K": 0.0028}, "second": {"900 K": 0.0013}, "third": {"900 K": 0.0011}}, "undoped_carriers_of_each_sign_per_cm3": {"900 K": 2.5e+16}, "fermi_level_below_the_valence_band_top_eV": {"300 K": [-0.11, -0.05, 0.02, 0.14], "600 K": [-0.29, -0.17, -0.05, 0.11], "900 K": [-0.5, -0.32, -0.14, 0.07]}, "conductivity_mass_in_electron_masses": {"300 K": [1.7, 1.7, 1.7, 1.8], "600 K": [1.8, 1.8, 1.8, 2.0], "900 K": [2.0, 2.0, 2.0, 2.2]}, "seebeck_mass_in_electron_masses": {"300 K": [2.3, 2.3, 2.3, 3.3], "600 K": [2.8, 2.8, 2.9, 3.3], "900 K": [3.1, 3.1, 3.1, 3.2]}, "highest_power_factor_over_relaxation_time_1e10_W_per_m_K2_s": {"300 K": 13, "600 K": 35, "900 K": 52}, "doping_at_that_power_factor_per_cm3": {"300 K": 1e+21, "600 K": 1e+21, "900 K": 1e+21}, "seebeck_coefficient_at_that_power_factor_microvolt_per_K": {"300 K": 92, "600 K": 158, "900 K": 200}, "with_a_coefficient_of_at_least_100_microvolt_per_K": {"highest_power_factor_over_relaxation_time_1e10_W_per_m_K2_s": {"300 K": 12}, "doping_at_that_power_factor_per_cm3": {"300 K": 8e+20}, "seebeck_coefficient_at_that_power_factor_microvolt_per_K": {"300 K": 100}}, "gap_of_these_bands_eV": 1.38}, "ground_state": {"method": "r²SCAN", "program": "dft", "energy_above_hull_meV_per_atom": 62, "magnetic_order": "none"}, "notes_on_the_results": {"notes": ["The bands have a gap of 1.38 eV, against a gap of 1.38 eV without spin–orbit coupling.", "Within 0.3 eV of their top, the valence bands have maxima at the zone-boundary point k = (0, 0, 0.5) (one valley), at Γ (one valley, 0.12 eV lower) and at a point near k = (0.12, 0, −0.25) (2 valleys, 0.22 eV lower). Here k is in the reciprocal axes of the conventional cell. Valleys with a barrier of under 15 meV between them count as one.", "At 900 K and light doping, the undoped crystal's own electrons and holes shrink the second set's values, which then hang on the gap.", "The undoped values hang on the gap, and the coefficient above all on the assumption that electrons and holes have the same relaxation time. At 900 K they hold only for a perfect crystal, since a real one's defects can outnumber so few carriers. At 300 and 600 K the gap is too wide for the sums to give them.", "The highest power factor is sought among the dopings of 10¹⁷ to 10²¹ per cm³ that give the coefficient the carriers' own sign, and leave the Fermi level within 0.5 eV of the gap. At 300, 600 and 900 K it is still rising at one of those limits. At 300 K its coefficient is under 100 μV/K in size, so the carriers' own conduction of heat would leave a poor thermoelectric."]}, "run_times": {"this_property": ["r²SCAN+SOC single point with band energies, 3 runs (12 atoms, 4×4×4 k-mesh): from 25 s (bands at 77 k-points) to 55 s (bands at 282 k-points) on 16 vCPUs, summing to 1.8 min.", "BoltzTraP2, band interpolation and Boltzmann transport (12 atoms, 6 bands, 413 irreducible k-points): 7 s on 4 vCPUs (AMD EPYC).", "BoltzTraP2, band interpolation and search for valleys (12 atoms, 6 bands, 413 irreducible k-points): 5 s on 4 vCPUs (AMD EPYC).", "Together these used 30 vCPU-minutes."]}}